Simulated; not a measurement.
{"formula": "Ba2ZrSe2S2", "space_group": "I4/mmm", "property": "band gap", "method": {"name": "HSE06, without phonons or spin–orbit coupling, but for the values that name the coupling", "program": "dft", "known_error": "In our tests on 150 semiconductors to which it gave 1 to 4 eV, HSE06 missed the measured gap by 0.3 eV on average, and was up to about 1 eV too narrow in ionic ones."}, "notes": ["In our tests on 16 gaps under 4 eV, HSE06 with the coupling was 0.2 eV narrower than measured on average, and it can be 1 eV narrower in an ionic crystal."], "structure": {"cell": {"a": 4.973, "c": 16.377}, "sites": [["Ba", "4e", 0, 0, 0.3614], ["Zr", "2a", 0, 0, 0], ["Se", "4e", 0, 0, 0.1654], ["S", "4c", 0, 0.5, 0]], "relaxed_in": "r²SCAN+rVV10", "starting_structure": "a calculated one, made by putting other elements into a structure from the Materials Project or the Crystallography Open Database and relaxing it with the learned potential PET-OMat"}, "values": {"band_gap_eV": 1.15, "gap_type": "direct", "valence_top_at": "Γ", "conduction_bottom_at": "Γ", "least_direct_gap_eV": 1.15, "band_gap_with_spin_orbit_eV": 1.06}, "ground_state": {"method": "r²SCAN+rVV10", "program": "dft", "energy_above_hull_meV_per_atom": 0, "band_gap_eV": 0.73, "magnetic_order": "none"}, "notes_on_the_results": {"notes": ["The gap with spin–orbit coupling is HSE06's, less the 0.09 eV that the coupling takes from the gap in r²SCAN on this structure."]}, "run_times": {"this_property": ["HSE06 single point with band energies (7 atoms, 72 k-points, bands at 2 k-points): 21 s on 16 vCPUs (AMD EPYC).", "r²SCAN single point, 2 runs (7 atoms): 5 s (75 k-points) and 6 s (243 k-points) on 4 vCPUs (AMD EPYC).", "r²SCAN single point with band energies, 2 runs (7 atoms, 147 k-points): 5 s (bands at 7 k-points) and 9 s (bands at 65 k-points) on 4 vCPUs (AMD EPYC).", "r²SCAN+SOC single point with band energies (7 atoms, 72 k-points, with a search for the band edges over many further k-points): 9 s on 16 vCPUs (AMD EPYC).", "Together these used 9.7 vCPU-minutes.", "Of these, the runs added for a study of the band edges with spin–orbit coupling (methods run: r²SCAN, r²SCAN+SOC) used 4.1 vCPU-minutes.", "A calculation may also rest on runs that weren't added for it."]}}